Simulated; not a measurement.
{"formula": "Y4CuTe2Se", "space_group": "P2/m", "property": "surface energy and work function", "of": {"face": "(1 1 1)", "termination": "Y, with Y at 0.08 Å and CuTe2Se at 0.16 Å beneath it as cut"}, "method": {"name": "r²SCAN+rVV10 on a slab", "program": "dft", "known_error": "In our r²SCAN tests, work functions were 0.2 eV too low on average and up to 0.7 (37 faces of 16 crystals), and five elements' mean surface energies within 21% of measurement; compounds' are untested."}, "notes": ["The surface stress is rough: in our test on one face of a metal, it went from 0.8 to 1.9 N/m with the mesh and the thickness.", "The cut breaks 5.6 Y–Te (3.06 to 3.15 Å), 2.8 Y–Cu (2.81 Å) and 2.8 Y–Se (2.89 Å) bonds per nm², for the two new faces together.", "The slab is bare and stoichiometric. A learned potential (PET-OMat) chose its cut and starting positions, from which r²SCAN+rVV10 relaxed it. A reconstruction may have been missed, and no other thickness was tried.", "The values leave out spin–orbit coupling."], "values": {"surface_energy_J_per_m2": 0.77, "work_function_eV": 3.23, "tensile_surface_stress_averaged_over_directions_N_per_m": 1.2, "outer_atoms_move_out_from_slab_middle_A": {"Y": -0.27}}, "structure": {"cell": {"a": 7.359, "b": 4.076, "c": 7.387, "beta": 108.15}, "sites": [["Y", "2m", 0.2498, 0, 0.7775], ["Y", "2n", 0.2284, 0.5, 0.217], ["Cu", "1a", 0, 0, 0], ["Te", "1f", 0, 0.5, 0.5], ["Te", "1g", 0.5, 0, 0.5], ["Se", "1e", 0.5, 0.5, 0]], "relaxed_in": "r²SCAN+rVV10", "starting_structure": "a calculated one from the Alexandria database", "slab": {"atoms": 32, "thickness_A": 11.9, "surface_cell": {"a": 8.41, "b": 8.44, "gamma": 90.3}}}, "ground_state": {"method": "r²SCAN+rVV10", "program": "dft", "energy_above_hull_meV_per_atom": 31, "magnetic_order": "none"}, "run_times": {"this_property": ["The learned potential PET-OMat, first guess at the structure, which DFT may not use (8 atoms): 7 s on 4 vCPUs (AMD EPYC).", "The learned potential PET-OMat, screening and relaxations of candidate slabs, 3 runs (at most 112 atoms): from 23 s (1 face) to 2.2 min (13 faces) on 16 vCPUs, summing to 3.4 min.", "r²SCAN+rVV10 relaxation in a fixed cell, 3 runs (cell with vacuum, 5 steps): from 40 s (24 atoms, 45 k-points) to 92 s (32 atoms, 25 k-points) on 16 vCPUs, summing to 3.7 min.", "r²SCAN+rVV10 single point, 6 runs: from 17 s (8 atoms, 1,078 k-points) to 1.8 min (24 atoms, 98 k-points, cell with vacuum) on 16 vCPUs, summing to 6.3 min.", "Together these used 3.6 vCPU-hours.", "These runs were for 3 cuts of its faces together."]}}